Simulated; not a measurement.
{"formula": "La2MnPt4Ge3", "space_group": "P-4m2", "property": "plasma frequency and Fermi velocity", "method": {"name": "r²SCAN", "program": "The DFT code and BoltzTraP2 26.3.1", "known_error": "In our tests on 28 metals, its plasma frequencies missed the measured ones by 13% in the median and were mostly too high, most of all in the magnets Fe and FeSn, at 1.7 and 2.6 times the measured."}, "notes": ["BoltzTraP2 interpolated the bands from 147 irreducible k-points. The sums over the Fermi surface are at 300 K, without spin–orbit coupling. The plasma frequency is Drude's, unscreened. All electrons are taken to have one mean free path λ, which isn't calculated. Correlations that make electrons heavier are left out.", "These are the figures of the magnetic order that is given, and can change much with that order.", "The remaining notes are on the crystal's structure and ground state.", "r²SCAN can give a metal moments that are too large, or that the real one lacks, and can choose the wrong order."], "values": {"plasma_frequency_eV": 2.92, "rms_fermi_velocity_1e5_m_per_s": 3.96, "resistivity_times_mean_free_path_1e-16_ohm_m2": 24.4, "lowest_plasma_frequency_eV": 1.61, "highest_plasma_frequency_eV": 3.39, "resistivity_times_mean_free_path_along_best_axis_1e-16_ohm_m2": 18.9, "resistivity_times_mean_free_path_along_worst_axis_1e-16_ohm_m2": 58.8}, "structure": {"cell": {"a": 4.373, "c": 10.208}, "sites": [["La", "2g", 0, 0.5, 0.2509], ["Mn", "1a", 0, 0, 0], ["Pt", "1c", 0.5, 0.5, 0.5], ["Pt", "1d", 0, 0, 0.5], ["Pt", "2g", 0, 0.5, 0.8711], ["Ge", "1b", 0.5, 0.5, 0], ["Ge", "2g", 0, 0.5, 0.6287]], "relaxed_in": "r²SCAN", "starting_structure": "a calculated one from the Alexandria database"}, "ground_state": {"method": "r²SCAN", "program": "dft", "energy_above_hull_meV_per_atom": 38, "magnetic_order": "antiferromagnetic"}, "notes_on_the_results": {"notes": ["The plasma frequency is 3.39 eV in the ab plane and 1.61 along c, with a root mean square of 2.92. On their own k-mesh, these sums have 0.41 states per eV and atom at the Fermi level.", "The resistivity times λ is 18.9 × 10⁻¹⁶ Ω m² in the ab plane and 58.8 along c, with a harmonic mean of 24.4."]}, "run_times": {"this_property": ["r²SCAN single point with band energies, 5 runs (20 atoms, 216 k-points, spin-polarised): from 65 s (bands at 147 k-points) to 10 min (bands at 320 k-points) on 16 vCPUs, summing to 17 min.", "BoltzTraP2, band interpolation and Boltzmann transport, 3 runs (20 atoms): from 3 s (18 bands, 147 irreducible k-points) to 6 s (20 bands, 65 irreducible k-points) on 4 vCPUs (AMD EPYC), summing to 13 s.", "Together these used 4.6 vCPU-hours."]}}